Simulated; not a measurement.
{"formula": "YPt4CuGa2", "space_group": "R-3m", "property": "Bader charges", "method": {"name": "r²SCAN, with Bader's analysis of the density", "program": "our DFT code", "known_error": "In our tests on over 100 crystals, our DFT code's and VASP's mean charges of an element differed by 0.01 e in the median, and by about 0.3 e at most, in perchlorates, where our DFT code's match a calculation with all the electrons."}, "notes": ["Sites are numbered by element in the order of the structure's list, and are given only where an element's atoms differ by 0.05 e or more.", "A Bader charge is not an oxidation state: in a salt it's usually smaller, and in an alloy it also counts how the atoms share the space.", "Our own script averages the atoms' charges, and gives any maximum of the density on a bond between two like atoms of a non-metal or metalloid to those atoms.", "Electrons between the atoms, as in an electride, count as an atom's unless the density has a maximum there.", "The values leave out spin–orbit coupling."], "structure": {"cell": {"a": 4.243, "c": 25.555}, "sites": [["Y", "3a", 0, 0, 0], ["Pt", "6c", 0, 0, 0.1329], ["Pt", "6c", 0, 0, 0.4021], ["Cu", "3b", 0, 0, 0.5], ["Ga", "6c", 0, 0, 0.2408]], "relaxed_in": "r²SCAN", "starting_structure": "a calculated one from the Alexandria database"}, "values": {"mean_charges_e": {"Y": 1.87, "Pt": -0.95, "Cu": 0.38, "Ga": 0.77}, "charges_of_unlike_sites_e": {"Pt1": -0.62, "Pt2": -1.28}, "mean_basin_volumes_Å3": {"Y": 14.9, "Pt": 21.1, "Cu": 9.7, "Ga": 11.8}}, "ground_state": {"method": "r²SCAN", "program": "our DFT code", "energy_above_hull_meV_per_atom": 84, "magnetic_order": "none"}, "run_times": {"this_property": ["Our DFT code, r²SCAN single point with Bader charges (8 atoms, 722 k-points): 38 s on 4 vCPUs (Intel Xeon)."]}}